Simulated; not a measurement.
{"formula": "BaBr2", "space_group": "P-62m", "property": "band gap", "method": {"name": "HSE06, without phonons or spin–orbit coupling, but for the values that name the coupling", "program": "dft", "known_error": "In our tests on ten ionic halides to which it gave 4 to 6 eV, HSE06 was 1.1 to 2.6 eV narrower than the measured band gap."}, "notes": ["The change that spin–orbit coupling makes to the gap is from HSE06 made self-consistent with it."], "structure": {"cell": {"a": 8.482, "c": 4.826}, "sites": [["Ba", "1a", 0, 0, 0], ["Ba", "2d", "1/3", "2/3", 0.5], ["Br", "3f", 0.4093, 0, 0], ["Br", "3g", 0.7435, 0, 0.5]], "relaxed_in": "r²SCAN+rVV10", "starting_structure": "a calculated one from the Materials Cloud three-dimensional crystals database, as copied in the data set Massive Atomic Diversity"}, "values": {"band_gap_eV": 4.92, "gap_type": "direct", "valence_top_at": "Γ", "conduction_bottom_at": "Γ", "least_direct_gap_eV": 4.92, "band_gap_with_spin_orbit_eV": 4.72, "least_direct_gap_with_spin_orbit_eV": 4.72}, "ground_state": {"method": "r²SCAN+rVV10", "program": "dft", "energy_above_hull_meV_per_atom": 0, "band_gap_eV": 4.25, "magnetic_order": "none"}, "run_times": {"this_property": ["HSE06 single point with band energies, 2 runs (9 atoms, bands at 2 k-points): 12 s (16 k-points) and 21 s (36 k-points) on 16 vCPUs (AMD EPYC).", "r²SCAN+SOC single point with band energies (9 atoms, 36 k-points, with a search for the band edges over many further k-points): 10 s on 16 vCPUs (AMD EPYC).", "HSE06+SOC single point (9 atoms, 16 k-points): 35 s on 16 vCPUs (AMD EPYC).", "r²SCAN single point, 2 runs (9 atoms): 7 s (45 k-points) and 13 s (200 k-points) on 4 vCPUs (AMD EPYC).", "r²SCAN single point with band energies, 2 runs (9 atoms, 45 k-points): 8 s (bands at 3 k-points) and 17 s (bands at 49 k-points) on 4 vCPUs (AMD EPYC).", "Together these used 24 vCPU-minutes."]}}